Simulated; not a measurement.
{"series": "Ions by the loss of Cl from MoHₙCl3, in the gas", "what_changes": "the number of H ligands, n", "about": "These values are gathered from the members' own records, and the series may have further members that aren't given here. A pair of members is compared in the methods that have both. The methods disagree on it if two put it in opposite orders, each by more than any stated margin, and it's otherwise too close to tell if one is within that margin. Signs are counted likewise. A percentage is null where the mean size is within the margin. Agreement between methods doesn't show that they're right.", "quantities": [{"quantity": "the threshold at 0 K of dissociative attachment, with the electron on what is lost, in eV", "methods_and_checks": ["A threshold is the least energy that an electron has to bring for the parts at rest, with no barrier or resonance calculated, and a negative one means that the step gives out energy. Single points in PySCF, in a triple-zeta basis with diffuse functions (quadruple zeta for CCSD(T)), on ωB97X-D3(BJ) structures, with a shared spin–orbit shift and, unless the value is vertical, zero-point energy. A member may never have been made. Each ion has the lowest form that any start reached. Other isomers weren't searched for, and may lie lower. Thresholds of attachment aren't checked against measurements."], "members": [{"member": "e⁻ + MoCl3 → MoCl2 + Cl⁻", "ωB97M-V": 0.35, "PBE0-D3(BJ)": 0.43, "r²SCAN-D4": 0.47, "B2GP-PLYP-D3(BJ)": 0.48, "CCSD(T)": 0.41}, {"member": "e⁻ + MoHCl3 → MoHCl2 + Cl⁻", "ωB97M-V": 0.23, "PBE0-D3(BJ)": 0.36, "r²SCAN-D4": 0.49, "B2GP-PLYP-D3(BJ)": 0.45, "CCSD(T)": 0.35}, {"member": "e⁻ + MoH2Cl3 → MoH2Cl2 + Cl⁻", "ωB97M-V": -0.37, "PBE0-D3(BJ)": -0.21, "r²SCAN-D4": -0.19, "B2GP-PLYP-D3(BJ)": -0.15, "CCSD(T)": -0.22}], "agreement": {"margin": 0.05, "all methods": {"on_each_member's_sign": {"agree": 3, "disagree": 0}, "on_each_pair's_order": {"agree": 2, "disagree": 0, "too_close_to_tell": 1}}, "PBE0-D3(BJ) against ωB97M-V": {"on_each_member's_sign": {"agree": 3, "disagree": 0}, "on_each_pair's_order": {"agree": 3, "disagree": 0}, "mean_difference": 0.123, "mean_absolute_difference_as_percent_of_the_mean_size": 38.9, "mean_absolute_difference_in_changes_between_members_as_percent_of_their_mean_size": 11.1}, "r²SCAN-D4 against ωB97M-V": {"on_each_member's_sign": {"agree": 3, "disagree": 0}, "on_each_pair's_order": {"agree": 2, "disagree": 0, "too_close_to_tell": 1}, "mean_difference": 0.187, "mean_absolute_difference_as_percent_of_the_mean_size": 58.9, "mean_absolute_difference_in_changes_between_members_as_percent_of_their_mean_size": 19.4}, "B2GP-PLYP-D3(BJ) against ωB97M-V": {"on_each_member's_sign": {"agree": 3, "disagree": 0}, "on_each_pair's_order": {"agree": 2, "disagree": 0, "too_close_to_tell": 1}, "mean_difference": 0.19, "mean_absolute_difference_as_percent_of_the_mean_size": 60.0, "mean_absolute_difference_in_changes_between_members_as_percent_of_their_mean_size": 12.5}, "CCSD(T) against ωB97M-V": {"on_each_member's_sign": {"agree": 3, "disagree": 0}, "on_each_pair's_order": {"agree": 3, "disagree": 0}, "mean_difference": 0.11, "mean_absolute_difference_as_percent_of_the_mean_size": 34.7, "mean_absolute_difference_in_changes_between_members_as_percent_of_their_mean_size": 12.5}}}, {"quantity": "the threshold at 0 K of dissociative ionisation, in eV", "methods_and_checks": ["A threshold is the least energy that an electron has to bring for the parts at rest, with no barrier or resonance calculated, and a negative one means that the step gives out energy. Single points in PySCF, in a triple-zeta basis with diffuse functions (quadruple zeta for CCSD(T)), on ωB97X-D3(BJ) structures, with a shared spin–orbit shift and, unless the value is vertical, zero-point energy. A member may never have been made. Each ion has the lowest form that any start reached. Other isomers weren't searched for, and may lie lower. The check that follows covers only the members that are marked as within it. On 16 measured thresholds of dissociative ionisation (of halomethanes, three hydrides and three carbonyls), ωB97M-V is off by a mean of 0.25 eV (2.1%), which passes the limit of 3% that was set beforehand, as do its trends."], "members": [{"member": "e⁻ + MoCl3 → MoCl2⁺ + Cl + 2 e⁻", "ωB97M-V": 12.62, "PBE0-D3(BJ)": 12.59, "r²SCAN-D4": 12.57, "B2GP-PLYP-D3(BJ)": 12.55, "CCSD(T)": 12.55}, {"member": "e⁻ + MoHCl3 → MoHCl2⁺ + Cl + 2 e⁻", "ωB97M-V": 12.66, "PBE0-D3(BJ)": 12.66, "r²SCAN-D4": 12.71, "B2GP-PLYP-D3(BJ)": 12.63, "CCSD(T)": 12.6}, {"member": "e⁻ + MoH2Cl3 → MoH2Cl2⁺ (rearranged) + Cl + 2 e⁻", "note": "MoH2Cl2⁺ has 1 new H–H contact at a bonding distance (0.79 Å). So this value isn't comparable with an intact ion's. The methods disagree on the spin of MoH2Cl2⁺: the doublet is lower in r²SCAN-D4, by up to 0.07 eV. The relaxed MoH2Cl2⁺ is taken as the quartet in every method.", "ωB97M-V": 11.94, "PBE0-D3(BJ)": 11.97, "r²SCAN-D4": 12.16, "B2GP-PLYP-D3(BJ)": 12.03, "CCSD(T)": 12.05}], "agreement": {"margin": 0.05, "all methods": {"on_each_member's_sign": {"agree": 3, "disagree": 0}, "on_each_pair's_order": {"agree": 2, "disagree": 0, "too_close_to_tell": 1}}, "PBE0-D3(BJ) against ωB97M-V": {"on_each_member's_sign": {"agree": 3, "disagree": 0}, "on_each_pair's_order": {"agree": 2, "disagree": 0, "too_close_to_tell": 1}, "mean_difference": 0.0, "mean_absolute_difference_as_percent_of_the_mean_size": 0.2, "mean_absolute_difference_in_changes_between_members_as_percent_of_their_mean_size": 8.3}, "r²SCAN-D4 against ωB97M-V": {"on_each_member's_sign": {"agree": 3, "disagree": 0}, "on_each_pair's_order": {"agree": 2, "disagree": 0, "too_close_to_tell": 1}, "mean_difference": 0.0733, "mean_absolute_difference_as_percent_of_the_mean_size": 0.9, "mean_absolute_difference_in_changes_between_members_as_percent_of_their_mean_size": 37.5}, "B2GP-PLYP-D3(BJ) against ωB97M-V": {"on_each_member's_sign": {"agree": 3, "disagree": 0}, "on_each_pair's_order": {"agree": 2, "disagree": 0, "too_close_to_tell": 1}, "mean_difference": -0.00333, "mean_absolute_difference_as_percent_of_the_mean_size": 0.5, "mean_absolute_difference_in_changes_between_members_as_percent_of_their_mean_size": 22.2}, "CCSD(T) against ωB97M-V": {"on_each_member's_sign": {"agree": 3, "disagree": 0}, "on_each_pair's_order": {"agree": 2, "disagree": 0, "too_close_to_tell": 1}, "mean_difference": -0.00667, "mean_absolute_difference_as_percent_of_the_mean_size": 0.6, "mean_absolute_difference_in_changes_between_members_as_percent_of_their_mean_size": 25.0}}}, {"quantity": "the threshold at 0 K of dissociative attachment, with the electron on what remains, in eV", "methods_and_checks": ["A threshold is the least energy that an electron has to bring for the parts at rest, with no barrier or resonance calculated, and a negative one means that the step gives out energy. Single points in PySCF, in a triple-zeta basis with diffuse functions (quadruple zeta for CCSD(T)), on ωB97X-D3(BJ) structures, with a shared spin–orbit shift and, unless the value is vertical, zero-point energy. A member may never have been made. Each ion has the lowest form that any start reached. Other isomers weren't searched for, and may lie lower. Thresholds of attachment aren't checked against measurements."], "members": [{"member": "e⁻ + MoCl3 → MoCl2⁻ + Cl", "ωB97M-V": 1.58, "PBE0-D3(BJ)": 1.57, "r²SCAN-D4": 1.71, "B2GP-PLYP-D3(BJ)": 1.63, "CCSD(T)": 1.48}, {"member": "e⁻ + MoHCl3 → MoHCl2⁻ + Cl", "ωB97M-V": 1.36, "PBE0-D3(BJ)": 1.48, "r²SCAN-D4": 1.73, "B2GP-PLYP-D3(BJ)": 1.57, "CCSD(T)": 1.39}, {"member": "e⁻ + MoH2Cl3 → MoH2Cl2⁻ + Cl", "ωB97M-V": 0.74, "PBE0-D3(BJ)": 0.94, "r²SCAN-D4": 1.11, "B2GP-PLYP-D3(BJ)": 1.01, "CCSD(T)": 0.84}], "agreement": {"margin": 0.05, "all methods": {"on_each_member's_sign": {"agree": 3, "disagree": 0}, "on_each_pair's_order": {"agree": 2, "disagree": 0, "too_close_to_tell": 1}}, "PBE0-D3(BJ) against ωB97M-V": {"on_each_member's_sign": {"agree": 3, "disagree": 0}, "on_each_pair's_order": {"agree": 3, "disagree": 0}, "mean_difference": 0.103, "mean_absolute_difference_as_percent_of_the_mean_size": 9.0, "mean_absolute_difference_in_changes_between_members_as_percent_of_their_mean_size": 25.0}, "r²SCAN-D4 against ωB97M-V": {"on_each_member's_sign": {"agree": 3, "disagree": 0}, "on_each_pair's_order": {"agree": 2, "disagree": 0, "too_close_to_tell": 1}, "mean_difference": 0.29, "mean_absolute_difference_as_percent_of_the_mean_size": 23.6, "mean_absolute_difference_in_changes_between_members_as_percent_of_their_mean_size": 28.6}, "B2GP-PLYP-D3(BJ) against ωB97M-V": {"on_each_member's_sign": {"agree": 3, "disagree": 0}, "on_each_pair's_order": {"agree": 3, "disagree": 0}, "mean_difference": 0.177, "mean_absolute_difference_as_percent_of_the_mean_size": 14.4, "mean_absolute_difference_in_changes_between_members_as_percent_of_their_mean_size": 26.2}, "CCSD(T) against ωB97M-V": {"on_each_member's_sign": {"agree": 3, "disagree": 0}, "on_each_pair's_order": {"agree": 3, "disagree": 0}, "mean_difference": 0.01, "mean_absolute_difference_as_percent_of_the_mean_size": 6.2, "mean_absolute_difference_in_changes_between_members_as_percent_of_their_mean_size": 23.8}}}]}